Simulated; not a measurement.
{"film": "amorphous LaAlO₃", "guest": "Zr", "method": "Plane-wave PAW DFT in our DFT code, at Γ, in fixed periodic cells with one added atom of the guest. Many starts were proposed by a learned potential, and r²SCAN found every structure here, with a cutoff of 330 eV, coarse grids and a held total spin. Energies are single points at those structures, with a free spin and the program's search for lower electronic states, in r²SCAN, r²SCAN+rVV10 and PBEsol at 570 eV, and in HSE06 and DD-PBE0 at 510 eV. (The cutoffs are smooth, and the program's warnings quote their upper ends, 10% higher.) Another method may prefer another site, spin or path than r²SCAN's. DD-PBE0 is PBE0 with 1/ε∞ of exact exchange, here 0.29. A full shell with a wide gap was tested for a magnetic state only in r²SCAN. There is no spin–orbit coupling, and no thermal or zero-point term. A cell's highest filled and lowest empty Kohn–Sham levels are given where they lie at the guest, shifted for its images, which can put them outside the gap.", "cells": "The film is modelled by 6 periodic cells, with no surface, which were chosen from 8 for a low energy and a wide gap. First the learned potential PET-MAD-S 1.6 quenched them from the melt at a median rate of about 60 K/ps, with springs to keep hot anions from pairing. r²SCAN, in an earlier build of our DFT code, then aged each by keeping whichever of over 100 local disturbances lowered it, and r²SCAN+rVV10 relaxed it to zero stress. This record uses 2 of them.", "check_against_measurements": "We found no measured energy of solution or charge level to check these against. Ten ions' bonds in silica, two silicate glasses and As₂Se₃ were a mean of 3.7% from those in X-ray absorption, and mostly too long, which missed our mark of 3%. The measured ions have compensating charges nearby, which these lack, and six are in a glass of another composition.", "known_errors": "Cells scatter by a median 0.14 eV, and in 10 trials another seed's first search moved the stablest energy by a mean of 0.15 eV (each about 6% of a typical one), and at worst by 0.65 eV. In cells four times as large, 9 energies at charge +1 moved by a mean of 0.02 eV (about 1%), 16 at +2 by 0.10 eV (2%), and 10 at higher charges by 0.25 eV (5%), and at worst by 0.53 eV. About a tenth of charged sites have a potential that is centred away from the guest, and can be further off. VASP's r²SCAN, at the same structures, differed from 21 energies of solution by a mean of 0.04 eV (1.5%). A search twice as hard found a site over 0.1 eV lower for 16 of 81 charges, and ended that much higher for 3. Real films have rarer and deeper sites, and other defects, than a few small cells do, and their density may differ.", "film_alone": {"atoms_in_a_cell": {"Al": 21, "La": 21, "O": 63}, "density_g_per_cm3": 4.99, "r²SCAN_permittivity_at_Γ_as_a_median_of_three_cells": {"static": 16.14, "optical": 3.48}, "gap_at_Γ_eV": {"r²SCAN": 4.15, "r²SCAN+rVV10": 4.06, "PBEsol": 3.61, "HSE06": 5.2, "DD-PBE0": 6.3}}, "definitions": "An energy of solution is that of moving one atom from its own crystal (hcp Zr, relaxed in each semilocal method on a dense mesh), or from the vacuum, to the lowest site found in a cell. Any electrons go to or from the middle of that method's gap. A real contact sets another Fermi level, and each eV higher adds the charge × 1 eV, so a negative energy needn't mean that the metal dissolves. A charge is the whole cell's, and needn't be the guest's oxidation state. Its images are corrected by Kumagai and Oba's scheme. Charges from 0 to +4 were tried. A learned potential relaxed over 100 starts in a cell, in its voids and its bonds, and at each charge r²SCAN relaxed the lowest few and some others. In cell 1 r²SCAN also started from low sites found there for W, Ru and Mn. In cell 2 r²SCAN also started from low sites found there for Ti and Ru. The guest replaces no atom, so a slow reaction with the film could end lower. A charge has values only if r²SCAN leaves no loose electron, hole or spin in the film in at least half of the cells, though the film's own bonds may take up or give a pair of electrons. A level under 0 or over the gap lies in a band. Two of the film's atoms count as bonded up to 0.33 Å over their covalent radii's sum, unless both are Si, Ge, B or P and they share two or more N, O or C neighbours. A bond is listed as broken or made only if their distance also changes by over 0.5 Å, and a metal's contacts with metals, Si or Ge aren't listed.", "stablest_charge_at_mid-gap": {"r²SCAN": "+4", "r²SCAN+rVV10": "+4", "PBEsol": "+4", "HSE06": "+4", "DD-PBE0": "+4"}, "its_mean_energy_of_solution_eV": {"from_its_crystal": {"r²SCAN": -4.04, "r²SCAN+rVV10": -4.35, "PBEsol": -4.06}, "from_the_free_atom": {"r²SCAN": -9.71, "r²SCAN+rVV10": -10.31, "PBEsol": -10.84, "HSE06": -10.47, "DD-PBE0": -10.79}}, "references'_moments_μB": {"the_free_atom": 4.0}, "methods_agree_on": {"the_sign_from_its_crystal": true, "the_sign_from_the_free_atom": true}, "by_charge": {"+4": {"mean_from_its_crystal_eV": {"r²SCAN": -4.04, "r²SCAN+rVV10": -4.35, "PBEsol": -4.06}, "mean_from_the_free_atom_eV": {"r²SCAN": -9.71, "r²SCAN+rVV10": -10.31, "PBEsol": -10.84, "HSE06": -10.47, "DD-PBE0": -10.79}, "r²SCAN_lowest_sites": {"cell 1": {"from_its_crystal_eV": -3.5, "charge_correction_in_that_eV": 1.6, "film's_bonds_changed": {"broken": {"Al–O": 1, "La–O": 10}, "made": {"La–O": 7}}, "neighbours_Å": "O 2.00, O 2.03, O 2.12, O 2.17, O 2.20, O 2.25", "guest's_Bader_charge_e": 2.65, "cell's_moment_μB": 0, "atoms_within_3.6_Å_of_the_guest_xyz": "O 1.87 0.17 0.70; O -0.33 -1.88 0.69; O 0.86 0.01 -1.94; O -0.16 2.16 -0.14; O -1.96 -0.21 -0.97; O -1.07 0.26 1.96; La 2.07 -2.07 1.68; La -2.58 2.03 -0.83; O 1.68 -2.80 -1.00; La 3.02 0.77 -1.56; Al -2.38 -1.42 -2.17; Al -0.45 3.37 1.13"}, "cell 2": {"from_its_crystal_eV": -4.57, "charge_correction_in_that_eV": 1.55, "film's_bonds_changed": {"broken": {"Al–O": 1, "La–O": 17}, "made": {"Al–O": 1, "La–O": 11}}, "neighbours_Å": "O 1.98, O 2.05, O 2.06, O 2.07, O 2.18, O 2.49", "guest's_Bader_charge_e": 2.59, "cell's_moment_μB": 0, "atoms_within_3.6_Å_of_the_guest_xyz": "O -0.88 -1.77 -0.01; O 1.95 0.49 -0.41; O 0.07 1.28 1.62; O -0.27 0.70 -1.93; O -2.04 0.75 0.17; O 1.49 -1.25 1.56; Al -1.67 1.31 1.81; Al 2.84 -0.64 0.57; Al -0.17 -0.36 -3.34; O 0.31 -1.98 -2.87; La -3.22 -1.37 0.42"}}}}, "charges_with_no_value": {"0": "In r²SCAN an electron lies in the film, away from the guest, in most or all of the cells.", "+1": "In r²SCAN an electron lies in the film, away from the guest, in most or all of the cells.", "+2": "In r²SCAN an electron lies in the film, away from the guest, in most or all of the cells.", "+3": "In r²SCAN an electron lies in the film, away from the guest, in most or all of the cells."}, "run_times": ["the guest's starting places, by geometry alone, 2 runs: 5 to 8 s each on 4 vCPUs (AMD EPYC 9755).", "relaxations with a learned potential, and not DFT, 20 runs (106 atoms): 7 to 27 s each on one shared H100.", "relaxations at each charge, in r²SCAN at the searches' cutoff, in our DFT code, 2 runs (106 atoms): 83 to 86 s each on one H100.", "relaxations at each charge, in r²SCAN at the searches' cutoff, in our DFT code, 2 runs (106 atoms): 166 to 286 s each on 4 vCPUs (AMD EPYC 9755).", "single points in r²SCAN, then r²SCAN+rVV10, then PBEsol, with the search for lower states, in our DFT code, 4 runs (105 to 106 atoms): 85 to 205 s each on 8 vCPUs (AMD EPYC, AMD EPYC 9755, Intel Xeon).", "single points in HSE06, then DD-PBE0, with the search for lower states, in our DFT code, 2 runs (105 atoms): 16 to 19 s each on one H200.", "relaxations of the film with the guest taken out, in r²SCAN at the searches' cutoff, in our DFT code, 3 runs (105 atoms): 271 to 568 s each on 4 vCPUs (AMD EPYC 9755).", "single points in HSE06, then DD-PBE0, with the search for lower states, in our DFT code, 2 runs (106 atoms): 16 to 17 s each on one H100.", "single points in r²SCAN, with the search for lower states, in our DFT code (105 atoms): 84 s on 8 vCPUs (AMD EPYC 9755).", "the free atom in r²SCAN, in our DFT code (1 atoms): 1,480 s on 8 vCPUs (AMD EPYC 9755).", "the free atom in r²SCAN+rVV10, in our DFT code (1 atoms): 1,393 s on 8 vCPUs (AMD EPYC 9755).", "the free atom in PBEsol, in our DFT code (1 atoms): 1,204 s on 8 vCPUs (AMD EPYC 9755).", "the free atom in HSE06, in our DFT code (1 atoms): 2,988 s on 8 vCPUs (AMD EPYC 9755).", "the free atom in DD-PBE0, in our DFT code (1 atoms): 1,739 s on 8 vCPUs (AMD EPYC 9755).", "the guest's own crystal, relaxed in r²SCAN, in our DFT code (2 atoms): 22 s on 8 vCPUs (AMD EPYC 9755).", "the guest's own crystal, relaxed in r²SCAN+rVV10, in our DFT code (2 atoms): 23 s on 8 vCPUs (AMD EPYC 9755).", "the guest's own crystal, relaxed in PBEsol, in our DFT code (2 atoms): 19 s on 8 vCPUs (AMD EPYC 9755)."]}